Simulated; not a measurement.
{"formula": "C5H5BF4KNO", "space_group": "Pbcm", "property": "refractive index and optical absorption", "method": {"name": "r²SCAN+rVV10 by independent particles, moved to HSE06's gap, without excitons, local fields, phonons or spin–orbit coupling", "program": "dft", "known_error": "In our tests on 54 crystals with direct gaps over 1.2 eV, it missed the refractive index measured below the gap by 3% on average, while Abbe numbers were about a quarter too high, and absorption near the edge was often only half the measured."}, "notes": ["Local fields, which are strong in a molecule or a molecular ion, would lower the index most along its bonds, and can halve the birefringence, though they hardly changed a carbonate's.", "Coordinates of k are in the reciprocal axes of the conventional cell.", "The remaining notes are on the crystal's structure and ground state.", "The gap in r²SCAN+rVV10 is typically 20 to 30% too narrow, by our tests."], "structure": {"cell": {"a": 8.5, "b": 13.686, "c": 6.859}, "sites": [["K", "4d", 0.027, 0.19, 0.25], ["B", "4d", 0.1729, 0.425, 0.25], ["C", "4d", 0.3165, 0.9701, 0.25], ["C", "4d", 0.3592, 0.4469, 0.25], ["C", "4d", 0.4231, 0.5408, 0.25], ["C", "4d", 0.4152, 0.0502, 0.25], ["C", "4d", 0.4662, 0.3697, 0.25], ["O", "4c", 0.7963, 0.25, 0], ["N", "4d", 0.3771, 0.8799, 0.25], ["H", "4d", 0.1893, 0.978, 0.25], ["H", "4d", 0.3487, 0.6053, 0.25], ["H", "4d", 0.4243, 0.2948, 0.25], ["H", "8e", 0.2717, 0.7096, 0.5818], ["F", "4d", 0.0836, 0.5112, 0.25], ["F", "4d", 0.3503, 0.1403, 0.25], ["F", "8e", 0.1297, 0.1323, 0.5851]], "relaxed_in": "r²SCAN+rVV10", "starting_structure": "a measured one from the Crystallography Open Database"}, "values": {"refractive_index_at_long_wavelengths": 1.59, "electronic_permittivity": 2.51, "refractive_index_at_589_nm": 1.61, "refractive_index_at_589_nm_by_polarisation": {"along a": 1.69, "along b": 1.69, "along c": 1.44}, "birefringence_at_long_wavelengths": 0.222, "birefringence_at_589_nm": 0.246, "abbe_number": 30, "onset_of_direct_absorption_at_1_per_μm_eV": 5.04, "onset_above_band_gap_eV": 0.06, "onset_of_direct_absorption_at_10_per_μm_eV": 5.12, "direct_absorption_at_589_nm_per_μm": 0, "efficiency_of_an_ideal_solar_cell_0.5_μm_thick_by_direct_absorption_percent": 0.0}, "ground_state": {"method": "r²SCAN+rVV10", "program": "dft", "energy_above_hull_meV_per_atom": 268, "magnetic_order": "none"}, "notes_on_the_results": {"notes": ["Every transition is moved up by 0.81 eV, which makes the least direct gap 5.01 eV, as in HSE06. The band gap in HSE06 is 4.98 eV, and without phonons nothing is absorbed between the two.", "The transition across r²SCAN+rVV10's least direct gap, at the zone-boundary point k = (0.5, 0, 0), is forbidden or nearly so: its Kane energy 2|p|²/m is under 0.01 eV. The first transition at that point whose mean Kane energy is 1 eV or more lies 0.16 eV higher.", "Some polarisation reaches 1 per μm at 5.03 eV, and at 5.33 eV all of them do, a spread of 0.30 eV. By axis, it is first reached at 5.09 eV along a, 5.03 eV along b and 5.33 eV along c.", "Up to 12 eV, the mean ε₂, smoothed by 0.1 eV, has peaks of 2.2 at 5.5 eV, 5.2 at 6.2 eV, 2.2 at 7.1 eV and 0.37 at 7.9 eV.", "The onsets share the error of HSE06's gap. In our tests on crystals other than halides to which it gave 4 to 6 eV, HSE06 missed 14 measured band gaps by 0.4 eV on average, nearly always too narrow, and 28 edges of absorption by as much, either way."]}, "run_times": {"this_property": ["HSE06 single point with band energies (72 atoms, 8 k-points, bands at 5 k-points): 35 s on 32 vCPUs (AMD EPYC).", "r²SCAN+rVV10 single point with independent-particle optics (72 atoms, 24 k-points, 12-point k-mesh for the optics, 337 bands, k·p interpolation between the k-points): 58 s on 16 vCPUs (AMD EPYC).", "r²SCAN+rVV10 single point with independent-particle optics (72 atoms, 24 k-points, 1 k-point for the optics, 113 empty bands): 41 s on 16 vCPUs (AMD EPYC).", "Together these used 45 vCPU-minutes."]}}